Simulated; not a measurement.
{"formula": "MoAl", "space_group": "P4/nmm", "property": "electric field gradients and quadrupole couplings", "method": {"name": "r²SCAN", "program": "dft", "known_error": "In our tests on 74 crystals, 83 quadrupole couplings of various elements lay typically 10% from the measured ones, and within 25% four times in five, though small ones can be far off."}, "notes": ["The gradients are for atoms at rest. Vzz is the tensor's principal value of largest size. A coupling is the size of eQVzz/h, for the isotope's tabulated quadrupole moment Q (Stone, IAEA, INDC(NDS)-0833, 2021)."], "caution": "Some of these results are doubtful; see the notes after them.", "structure": {"origin_choice": 2, "cell": {"a": 3.215, "c": 5.894}, "sites": [["Mo", "2c", 0.25, 0.25, 0.1161], ["Al", "2c", 0.25, 0.25, 0.6267]], "relaxed_in": "r²SCAN", "starting_structure": "a calculated one from the Alexandria database"}, "values": {"sites": {"Mo": {"Vzz_1e21_V_per_m2": -0.49, "asymmetry": 0.0, "isotope": "95Mo", "quadrupole_coupling_size_MHz": 0.263, "highest_NQR_line_MHz": 0.079}, "Al": {"Vzz_1e21_V_per_m2": -1.83, "asymmetry": 0.0, "Vzz_axis": "along c (towards a neighbouring Mo)", "isotope": "27Al", "quadrupole_coupling_size_MHz": 6.48, "highest_NQR_line_MHz": 1.94}}}, "ground_state": {"method": "r²SCAN", "program": "dft", "energy_above_hull_meV_per_atom": 67, "magnetic_order": "none"}, "notes_on_the_results": {"notes": ["By Löwdin's projections, Al's p orbital along the axis of Vzz holds 0.83 electrons, and the two across it 0.70 each on average. These counts move charge from anions to cations, so they compare only between sites with like neighbours, and to about 0.03 electron. In our tests an imbalance of under 0.2 electron followed the gradient poorly.", "At Mo, a coarser mesh of k-points may change the gradient by up to a quarter, or by 0.04 × 10²¹ V/m² where it is small."]}, "run_times": {"this_property": ["r²SCAN single point with electric field gradients (4 atoms, 16,250 k-points): 10 s on 16 vCPUs (AMD EPYC).", "r²SCAN single point with electric field gradients (4 atoms, 6,498 k-points): 13 s on 4 vCPUs (AMD EPYC).", "r²SCAN single point (4 atoms, 3,388 k-points): 9 s on 4 vCPUs (AMD EPYC).", "Together these used 4.1 vCPU-minutes."]}}